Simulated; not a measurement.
{"formula": "BaTe2O6", "space_group": "Cmcm", "property": "point defect", "of": {"defect": "O vacancy", "site": ["O", "16h", 0.2362, 0.1051, 0.0449]}, "method": {"name": "r²SCAN supercell at one k-point, searched from several starting structures in PBEsol, corrected for its size, and set against HSE06's band edges", "program": "VASP 6.6.1, with our DFT code for the band edges and the permittivity, and pydefect 0.10.1 for the correction", "known_error": "Seven anion vacancies' levels were 0.6 eV from measured ones on average; formation energies were 0.5 eV off for Schottky and Frenkel pairs, nearly all in halides, and a like calculation of neutral oxygen vacancies was 0.8 eV off."}, "notes": ["The remaining notes are on the crystal's structure and ground state.", "The gap in r²SCAN is typically 20 to 30% too narrow, by our tests."], "caution": "Some of these results are doubtful; see the notes after them.", "structure": {"cell": {"a": 5.598, "b": 12.87, "c": 7.363}, "sites": [["Ba", "4c", 0, 0.2796, 0.25], ["Te", "4a", 0, 0, 0], ["Te", "4c", 0, 0.5852, 0.25], ["O", "4c", 0, 0.7272, 0.25], ["O", "4c", 0, 0.953, 0.25], ["O", "16h", 0.2362, 0.1051, 0.0449]], "relaxed_in": "r²SCAN", "starting_structure": "a calculated one from the Materials Project"}, "values": {"host_band_gap_eV": 3.33, "stable_charges": [2, 0, -2], "further_charges_may_be_stable": true, "transition_levels": [{"charges": "+2/0", "above_valence_band_eV": 1.51, "below_conduction_band_eV": 1.82}, {"charges": "0/-2", "above_valence_band_eV": 2.13, "below_conduction_band_eV": 1.2}], "formation_energy_with_fermi_level_at_valence_band_top_eV": {"+2": -2.16, "+1": -0.47, "0": 0.86, "-1": 3.48, "-2": 5.11}, "formation_energy_with_fermi_level_in_mid_gap_eV": 0.86, "growth_for_these_energies": {"favours_the_defect": "most", "chemical_potentials_from_elements_at_0_K_eV": {"O": -1.23}, "in_equilibrium_with": ["solid BaTe₃O₇ from the Materials Project", "solid Ba₃Te₄O₁₁ from the Materials Project"]}, "opposite_growth": {"chemical_potentials_from_elements_at_0_K_eV": {"O": -1.1}, "in_equilibrium_with": ["O₂ gas at 1000 K and 1 bar"], "adds_to_formation_energy_eV": 0.13}, "capture_of_a_carrier": {"charge_before": 1, "captures": "hole", "zero_phonon_line_eV": 1.69, "relaxation_energy_eV": 1.46, "mean_phonon_energy_meV": 46, "huang_rhys_factor": 31.9, "classical_barrier_to_nonradiative_capture_eV": 0.01, "emission_peak_if_radiative_eV": null, "emission_width_at_300_K_eV": null}}, "ground_state": {"method": "r²SCAN", "program": "our DFT code", "energy_above_hull_meV_per_atom": 0, "magnetic_order": "none"}, "notes_on_the_results": {"notes": ["Charges from +2 to −2 were calculated, in a supercell of 72 atoms whose images lie 10.2 Å apart. There, at one mean-value k-point, away from Γ, VASP relaxed 19 defect structures with PBEsol, and then, with r²SCAN, the best at each charge that the defect held. A relaxation stops, often at its first step in the second functional, once it is predicted to gain under 4 meV more in the first or 8 meV in the second, and that gain is counted. One that runs out of steps may have up to 50 meV left. The size correction (after Kumagai and Oba) uses a static permittivity of 10 to 38 by axis. Of three sites it is on the one that is lowest at a charge of 0, by 0.13 and 0.71 eV in PBEsol. Its other charges were started only there, and on another site its levels may differ.", "Aligned by the mean electrostatic potential, HSE06's valence-band top lies 0.57 eV below r²SCAN's, and its conduction-band bottom 0.30 eV above r²SCAN's, whose gap is 2.46 eV with the supercell's settings. These values leave out spin–orbit coupling, which hardly changes the ground state's gap. Unless it is said below, a deep level stays put while those edges move, so its depth changes by that edge's shift.", "The level (+2/0) takes more than one electron at once (negative U), and there the charge +1 lies 0.18 eV higher. The level (0/−2) takes more than one electron at once (negative U), and there the charge −1 lies 0.49 eV higher.", "At a charge of 0, its 2 nearest Te (at first 1.92 to 2.13 Å away) move about 0.05 Å inwards. At a charge of +2, one O atom nearby moves 2.4 Å, into the empty site (so that the vacancy is then on that atom's site), and then has 2 Te at 2.02 Å. At a charge of −2, one O atom nearby moves 1.6 Å, to lie between two empty sites, and then has 1 Te at 1.84 Å, while one other O atom moves 1.3 Å.", "At a charge of +1 the defect can capture a hole from the valence-band top, which frees 1.69 eV. The atoms then move, by 4.6 amu^½ Å in mass-weighted distance, and give 1.46 eV to phonons, so the emission peaks at 0.23 eV. Of that relaxation, 0.36 eV is the correction for the cell's size, mostly for the ions' polarisation beyond it. The motion and its forces are only those within the cell. By the forces that set off that motion, the phonons' mean energy is 46 meV, and so the Huang–Rhys factor is 32. That makes the band 0.61 eV wide at half its height in the cold, and 0.72 eV at 300 K. The two states' parabolas cross 0.01 eV up, which is the classical barrier to capture without light. Any error in HSE06's gap passes into these energies. This capture is at the level (+2/+1), 1.69 eV above the valence-band top and 1.64 eV below the conduction-band bottom. That isn't among the levels above, since the state at a charge of +1 misses being stable by 0.18 eV where it comes nearest. In that state, with one unpaired electron and 45% of the atoms' spin on one Te, one O atom nearby moves 2.6 Å, into the empty site (so that the vacancy is then on that atom's site), and then has 2 Te at 1.96 to 2.10 Å. Stiff modes rule the phonons' mean energy, so the Huang–Rhys factor is a lower bound. By these energies so much of what the capture frees goes to phonons that it would hardly give light, so its peak and width are only for information. The hole is taken from its band's edge, though by this method it first traps itself in this crystal, by 0.72 eV, which would lower the zero-phonon line by as much. In our tests in GaN, this method's emission peaks were 0.15 to 0.9 eV too low.", "A separate search, for the crystal's doping limits, found this defect lower, with a formation energy at the valence-band top of −2.93 eV at a charge of +4, −2.59 eV at +3 and 10.61 eV at −4, though perhaps on another site. So a stable charge or a level may be missing or wrong here.", "O₂ is taken as no richer than at 1000 K and 1 bar, and all else is at 0 K. With the Fermi level less than 1.08 eV above the valence-band top, or less than 0.77 eV below the conduction-band bottom, its energy is below zero, so it would form until it had pushed the Fermi level back.", "At a charge of +2 the vacancy has moved from the site that is named to a neighbouring one, which may be of another kind. Only the nearest neighbours are listed, so longer bonds may be left out. HSE06 often makes so wide a gap too narrow, by a few tenths of an eV or, in the widest, by over 2 eV, so levels may lie further from one edge or both than is given, and one just inside the true gap may be missed. The edges' error also passes into the formation energies of charged states, and of those with a shallow or localised carrier."]}, "run_times": {"this_property": ["Our DFT code, r²SCAN single point (18 atoms, 45 k-points): 13 s on 4 vCPUs (AMD EPYC).", "Our DFT code, HSE06 single point with band energies (18 atoms, 45 k-points, bands at 2 k-points): 80 s on 16 vCPUs (AMD EPYC).", "Our DFT code, r²SCAN single point with band energies (18 atoms, 96 k-points, bands at 4 k-points): 17 s on 4 vCPUs (AMD EPYC).", "Our DFT code, r²SCAN DFPT Γ-point phonons, permittivity and Born charges with their ground state (18 atoms, 72 k-points, further k-points of its own for the field's response): 59 s on 16 vCPUs (AMD EPYC).", "pydefect, finite-size charge corrections, 18 runs: 2 to 4 s each on 4 vCPUs, summing to 47 s.", "Its runs, timed or not, include those on the perfect crystal, and any on an element, but not those behind its hull of competing phases."]}}